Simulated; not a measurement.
{"formula": "Ca5Co2Sc2O12", "space_group": "C2", "property": "dielectric response", "method": {"name": "r²SCAN+U (U = 2.3 eV on Co) finite displacements for the vibrations and the Born charges, by forces and Berry phases, and HSE06 perturbation theory for the electronic permittivity, at 0 K, in its magnetic order", "program": "dft", "known_error": "In our tests of this method on magnetic insulators in which HSE06 gave a value, most of them with a U, the electronic permittivity was typically 5% from the measured one (12 crystals, whose mean errors reached 10%), and the static one typically 7% (15, many measured at room temperature, whose mean errors reached 21%)."}, "notes": ["Perturbation theory here doesn't take r²SCAN with spin, so the electronic permittivity is HSE06's, on the same structure.", "The indices and the reflectance, at normal incidence, hold well below the gap and above the vibrations, and the polarisability is by Clausius and Mossotti's relation. A single permittivity is a mean over directions, and the single index and the reflectance follow from the mean electronic permittivity. The principal indices are listed lowest first, and the birefringence is their spread.", "Tensors have x along a and y in the plane of a and b, and a Born tensor is that of the atom at its site's listed position, with a row for each direction of the field. An element's sites are numbered in the structure's order.", "The listed frequencies are harmonic, at Γ and transverse, with each degenerate set given once. Stability away from Γ wasn't calculated.", "The static permittivity is for a cell that keeps its shape, so it leaves out any part from a piezoelectric strain.", "The remaining notes are on the crystal's structure and ground state.", "In our tests on oxides, the gap in r²SCAN with a U missed measured ones by 0.5 eV on average, and was about as often too wide as too narrow.", "r²SCAN+U can choose the wrong magnetic order, or give one to a crystal that really has none."], "caution": "The crystal's structure or ground state is in some doubt; see the notes after the results.", "values": {"static_permittivity": 13.6, "electronic_permittivity": 4.31, "ionic_permittivity": 9.31, "refractive_index": 2.08, "principal_refractive_indices": [1.969, 2.007, 2.244], "birefringence": 0.275, "reflectance_below_the_gap": 0.122, "electronic_polarisability_Å3_per_formula_unit": 32.0, "static_permittivity_tensor": [[16.1, 0, 1.9], [0, 11.8, 0], [1.9, 0, 13.0]], "electronic_permittivity_tensor": [[4.58, 0, 0.57], [0, 4.03, 0], [0.57, 0, 4.33]], "born_charges_e": [{"site": "Ca1", "mean": 2.65, "tensor": [[2.98, 0, -0.33], [0, 2.75, 0], [-0.28, 0, 2.22]]}, {"site": "Ca2", "mean": 2.6, "tensor": [[2.21, -0.03, -0.31], [0.15, 2.77, 0.35], [-0.14, 0.27, 2.82]]}, {"site": "Ca3", "mean": 2.59, "tensor": [[2.13, -0.14, -0.19], [-0.22, 2.89, -0.42], [-0.26, -0.13, 2.76]]}, {"site": "Co", "mean": 2.57, "tensor": [[2.86, 0.01, 0.6], [0.07, 2.34, -0.16], [0.6, -0.15, 2.49]]}, {"site": "Sc1", "mean": 3.34, "tensor": [[4.83, 0, 2.26], [0, 1.93, 0], [1.81, 0, 3.27]]}, {"site": "Sc2", "mean": 3.26, "tensor": [[4.69, 0, 1.98], [0, 1.64, 0], [2.34, 0, 3.44]]}, {"site": "O1", "mean": -2.05, "tensor": [[-2.68, -0.53, -0.01], [-0.46, -1.7, 0.17], [-0.16, 0.27, -1.78]]}, {"site": "O2", "mean": -2.13, "tensor": [[-2.84, 0.66, -0.19], [0.62, -1.74, -0.35], [-0.33, -0.44, -1.8]]}, {"site": "O3", "mean": -1.85, "tensor": [[-1.95, 0.04, -0.4], [0.2, -1.91, -0.14], [-0.45, 0.02, -1.68]]}, {"site": "O4", "mean": -2.2, "tensor": [[-2.25, -0.51, -0.8], [-0.48, -2.68, -0.37], [-0.74, -0.45, -1.67]]}, {"site": "O5", "mean": -2.07, "tensor": [[-1.74, -0.04, -0.4], [0.01, -1.54, -0.49], [-0.37, -0.44, -2.91]]}, {"site": "O6", "mean": -2.09, "tensor": [[-1.99, 0.02, -0.25], [-0.18, -1.6, 0.45], [-0.09, 0.45, -2.67]]}], "infrared_active_frequencies_cm-1": [132, 133, 145, 170, 172, 176, 184, 187, 190, 194, 200, 201, 211, 223, 225, 227, 235, 244, 262, 267, 270, 271, 277, 280, 291, 298, 309, 310, 336, 355, 355, 366, 382, 392, 395, 395, 401, 410, 412, 435, 438, 441, 468, 474, 477, 480, 498, 517, 525, 532, 545, 555, 555, 563, 581, 584, 602, 611, 611, 649], "permittivity_that_each_adds": [0.03, 0.27, 0.11, 0.0, 0.0, 0.01, 0.02, 0.05, 0.39, 0.01, 0.09, 0.07, 0.3, 1.03, 0.19, 0.07, 0.74, 0.62, 0.28, 0.05, 0.06, 0.22, 0.22, 0.1, 0.08, 0.07, 0.03, 0.0, 0.15, 0.85, 0.01, 1.54, 0.14, 0.0, 0.0, 0.02, 0.0, 0.03, 0.05, 0.04, 0.02, 0.0, 0.19, 0.03, 0.13, 0.01, 0.04, 0.27, 0.1, 0.03, 0.02, 0.03, 0.0, 0.13, 0.1, 0.15, 0.04, 0.01, 0.06, 0.01], "other_optical_frequencies_cm-1": [], "highest_polar_longitudinal_frequency_cm-1": 690}, "structure": {"cell": {"a": 8.918, "b": 9.093, "c": 6.33, "beta": 94.89}, "sites": [["Ca", "2a", 0, 0, 0], ["Ca", "4c", 0.1827, 0.5441, 0.6266], ["Ca", "4c", 0.1896, 0.6835, 0.1394], ["Co", "4c", 0.25, 0.8627, 0.7543], ["Sc", "2a", 0, 0.362, 0], ["Sc", "2b", 0, 0.874, 0.5], ["O", "4c", 0.0646, 0.7667, 0.7968], ["O", "4c", 0.0712, 0.4726, 0.2812], ["O", "4c", 0.1334, 0.0262, 0.6765], ["O", "4c", 0.1393, 0.197, 0.1443], ["O", "4c", 0.2144, 0.8008, 0.4672], ["O", "4c", 0.2251, 0.428, 0.9559]], "relaxed_in": "r²SCAN+U (U = 2.3 eV on Co)", "starting_structure": "a calculated one from the Materials Project"}, "ground_state": {"method": "r²SCAN+U", "program": "dft", "energy_above_hull_meV_per_atom": 71, "magnetic_order": "antiferromagnetic", "kind_of_order_is_decided_in_this_method": false}, "notes_on_the_results": {"notes": ["Of the 9.31 that the ions add to the mean permittivity, 1.54 comes from the vibration at 366 cm⁻¹ (kinetic energy 60% O and 34% Sc), 1.03 from that at 223 cm⁻¹ (61% Ca, 23% O and 13% Co) and 0.85 from that at 355 cm⁻¹ (55% O and 42% Sc). The lowest vibration that adds 0.1 or more is at 133 cm⁻¹ (62% Ca, 19% O and 16% Sc), and adds 0.27. The polar vibrations' mean frequency, weighted by what each adds and taken over inverse squares, is 262 cm⁻¹.", "The lowest optical vibration's kinetic energy is 40% Ca, 37% Sc and 23% O, and the highest one's 100% O.", "For comparison, the crystal was relaxed again and calculated wholly in PBEsol, with a U of 3.32 eV on Co. Its volume there is 1.7% smaller. Its gap on the k-mesh is then 1.21 eV. That gives a mean electronic permittivity of 5.27 and a static one of 15.3, with the lowest vibration at 128 cm⁻¹. That relaxation, and any run in PBEsol with phonons or Berry phases, count in this record's times, but not in its values.", "The remaining notes are on the crystal's structure and ground state.", "The magnetic order is undecided, since the lowest states are too close to rank with confidence.", "The gap depends on the order: in r²SCAN+U and on the same k-points, another state, with a net moment of 2.0 μB per formula unit, has a gap that is 0.09 eV narrower."]}, "run_times": {"this_property": ["r²SCAN+U finite-difference Γ-point phonons with their ground state (21 atoms, 54 k-points, spin-polarised): 27 min on 16 vCPUs (AMD EPYC).", "r²SCAN+U single point with Berry-phase polarisation, 64 runs (21 atoms, 5×5×5 k-mesh, spin-polarised): 33 s to 2.5 min each on 16 vCPUs, summing to 63 min.", "HSE06 single point (21 atoms, 16 k-points, spin-polarised): 6.4 min on 16 vCPUs (AMD EPYC).", "HSE06 DFPT permittivity and Born charges with their ground state (21 atoms, 16 k-points, further k-points of its own for the field's response, spin-polarised): 13 min on 32 vCPUs (Intel Xeon).", "PBEsol+U single point, 4 runs (21 atoms, spin-polarised): from 18 s (24 k-points, light settings) to 35 s (36 k-points) on 4 vCPUs (AMD EPYC), summing to 97 s.", "PBEsol+U single point (21 atoms, 144 k-points, spin-polarised): 42 s on 16 vCPUs (AMD EPYC).", "PBEsol+U search for the lowest filling of the orbitals, 2 runs (21 atoms, 12 k-points, spin-polarised, light settings): 27 to 79 s each on 4 vCPUs (Intel Xeon).", "PBEsol+U relaxation (21 atoms, 36 k-points, spin-polarised, 5 steps): 23 s on 16 vCPUs (AMD EPYC).", "PBEsol+U single point with band energies, 2 runs (21 atoms, 144 k-points, spin-polarised): 36 s (bands at 30 k-points) and 71 s (bands at 170 k-points) on 16 vCPUs (AMD EPYC).", "PBEsol+U DFPT Γ-point phonons, permittivity and Born charges with their ground state (21 atoms, 96 k-points, 384-point k-mesh for the field's response in a reduced basis, spin-polarised): 2.0 h on 32 vCPUs (Intel Xeon).", "Together these used 99 vCPU-hours."]}}